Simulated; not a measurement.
{"formula": "La2Mo3O12", "space_group": "P-42_1m", "property": "vacancy", "of": {"defect": "La vacancy", "charge": 0}, "method": {"name": "r²SCAN supercell, relaxed in a fixed cell", "program": "dft", "known_error": "In 25 pure metals the vacancy's energy was 0.3 eV from the measured one on average and up to 1.1 eV off, and five vacancies other than O's in compounds with a gap were 0.2 to 1.1 eV too low; no alloy or metallic compound was checked, and of magnetic compounds only two oxides, whose O vacancies were 0.3 and 0.9 eV too high."}, "notes": ["Only the neutral defect was calculated, though in a crystal with a gap a charged one may cost less.", "The remaining notes are on the crystal's structure and ground state.", "In a wide-gap oxide of Ti, V, Nb, Ta, Mo or W, the gap in r²SCAN is typically 0 to 15% below the measured edge of absorption, by our tests."], "values": {"formation_energy_with_its_atom_put_in_its_element_eV": null, "element_as": null, "change_of_net_moment_muB": null}, "structure": {"cell": {"a": 7.67, "c": 10.978}, "sites": [["La", "4e", 0.1911, 0.6911, 0.262], ["Mo", "2a", 0, 0, 0], ["Mo", "4e", 0.2101, 0.7101, 0.6447], ["O", "4e", 0.1984, 0.6984, 0.4854], ["O", "4e", 0.3701, 0.8701, 0.6887], ["O", "8f", 0.0065, 0.7739, 0.7025], ["O", "8f", 0.0419, 0.8174, 0.0931]], "relaxed_in": "r²SCAN", "starting_structure": "a guess, made by putting other elements into another crystal's structure, and relaxing or resizing it with learned potentials"}, "ground_state": {"method": "r²SCAN", "program": "dft", "energy_above_hull_meV_per_atom": 16, "magnetic_order": "none"}, "notes_on_the_results": {"notes": ["Its energy isn't settled. Of the 39 atoms over 5.1 Å away, it moves 4 by more than the 0.5 Å that is allowed. The largest such move is O's 2.27 Å, so the supercell may be too small for it, or the crystal unstable. With the atom put back, the supercell doesn't return to the crystal's state, but stays 5.71 eV above it. In a supercell of 68 atoms that repeats every 10.8 Å, the calculation gave 13.98 eV for the vacancy, against double hcp La (space group P6_3/mmc). Relaxed again without the vacancy, the supercell stays 5.71 eV above the undistorted crystal, so the vacancy is set against the undistorted one, with only 0.05 eV taken off for that. The cell's net moment changed by 1.00 μB. A lone vacancy's energy in this crystal may be very different, so nothing here counts as a value. A learned potential (PET-OMat) gave DFT its first guess. Eight further starting structures for DFT had a new bond between two of the vacancy's anions, or one anion moved into the empty site. Those gave no clearly lower form.", "The remaining notes are on the crystal's structure and ground state.", "The crystal lies 16 meV per atom above another structure of this formula, in space group C2/c."]}, "run_times": {"this_property": ["The learned potential PET-OMat, relaxations of a supercell with a vacancy (67 atoms, 1 defect position): 4.3 min on 16 vCPUs (AMD EPYC).", "r²SCAN relaxation in a fixed cell, 23 runs (4 k-points): from 25 s (67 atoms, 7 steps) to 1.8 min (67 atoms, spin-polarised, 13 steps) on 16 vCPUs (AMD EPYC), summing to 24 min.", "r²SCAN single point, 26 runs: from 19 s (67 atoms, 4 k-points, spin-polarised) to 2.0 min (67 atoms, 3×3×3 k-mesh, spin-polarised) on 16 vCPUs (AMD EPYC), summing to 13 min.", "r²SCAN single point, 2 runs (34 atoms): 16 s (8 k-points) and 49 s (54 k-points) on 4 vCPUs (AMD EPYC).", "Together these used 11 vCPU-hours.", "Its runs, timed or not, include those on the perfect crystal, but not any shared ones behind its element's energy."]}}